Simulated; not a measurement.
{"formula": "Ni4In2N", "space_group": "I4/mmm", "property": "magnetic moments under pressure", "method": {"name": "r²SCAN, from cells of slightly less and more volume with the shape and atoms relaxed, at 0 K", "program": "dft", "known_error": "In our tests of r²SCAN on three strongly magnetic metals, the net moment's fall with pressure was within 12% of the measured one in two of them, but three times too small in YFe₂, and in 29 crystals whose d ln m/d ln V was 1 or more, another meta-GGA found no magnetic order in half, and typically differed by a factor of two in the rest."}, "caution": "Some of these results are doubtful; see the notes after them.", "values": {"log_moment_slope_with_log_volume": null, "hydrostatic_bulk_modulus_GPa": 137}, "structure": {"cell": {"a": 3.755, "c": 13.329}, "sites": [["Ni", "4c", 0, 0.5, 0], ["Ni", "4e", 0, 0, 0.1372], ["In", "4e", 0, 0, 0.3343], ["N", "2a", 0, 0, 0]], "relaxed_in": "r²SCAN", "starting_structure": "a calculated one from the Alexandria database"}, "ground_state": {"method": "r²SCAN", "program": "dft", "energy_above_hull_meV_per_atom": 103, "magnetic_order": "ferromagnetic", "kind_of_order_is_decided_in_this_method": false}, "notes_on_the_results": {"notes": ["With 2% less and more volume (steps of 0.02 in ln V), and the shape and atoms relaxed, in the same magnetic order, the pressure changes by +2.89 and −2.61 GPa, which is a bulk modulus of 137 GPa. Each 1% of volume changes a by 0.28% and c by 0.44%.", "The moments are too weak for a slope, at 0.032 μB per atom. From the squeezed cell to the stretched one, the integral of the spin density's size is 0.012, 0.032 and 0.045 μB per atom.", "In this method a strain lowers the structure's energy, so it is mechanically unstable, and these results are for it with its symmetry kept.", "The remaining notes are on the crystal's structure and ground state.", "The magnetic order is undecided, since the lowest states are too close to rank with confidence. DFT often gives a metal weak moments that the real one lacks, so this one's may not be real."]}, "run_times": {"this_property": ["r²SCAN relaxation in a fixed cell, 6 runs (7 atoms, 1,125 k-points, spin-polarised): from 6 s (1 step) to 25 s (3 steps) on 16 vCPUs, summing to 86 s."]}}